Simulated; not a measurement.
{"formula": "BaZnV2O7", "space_group": "P2_1/c", "property": "large polarons", "method": {"name": "r²SCAN, by Fröhlich's model and Feynman's solution of it, from the band masses, the Born charges and the vibrations at Γ", "program": "dft", "known_error": "In our tests on six simple semiconductors and halides, the electrons' coupling lay within 20% of the value that follows from measurements in five (listed by Devreese, arXiv:cond-mat/0004497) and was half of it in CuCl (whose measured phonon we took from memory), and holes, edges of d or f bands and compounds of Pb, Bi or Po weren't tested."}, "notes": ["Masses are in electron masses, at the polar phonons' energy from each band edge, and α is the Fröhlich coupling. The model leaves out short-range forces, which can trap a carrier whatever its α.", "Here k is in the reciprocal vectors of the cell that is given.", "The remaining notes are on the crystal's structure and ground state.", "In our tests on thirteen oxides of pentavalent V, the gap in r²SCAN was from 13% narrower than the measured one to 30% wider, and more often wider."], "caution": "The crystal's structure or ground state is in some doubt; see the notes after the results.", "structure": {"cell": {"a": 5.561, "b": 15.182, "c": 8.762, "beta": 122.33}, "sites": [["Ba", "4e", 0.069, 0.2161, 0.353], ["Zn", "4e", 0.0728, 0.5494, 0.867], ["V", "4e", 0.4161, 0.0631, 0.2134], ["V", "4e", 0.4165, 0.6323, 0.6668], ["O", "4e", 0.2185, 0.1421, 0.7099], ["O", "4e", 0.2222, 0.5534, 0.1311], ["O", "4e", 0.2397, 0.053, 0.3216], ["O", "4e", 0.2694, 0.7156, 0.5234], ["O", "4e", 0.2976, 0.6369, 0.808], ["O", "4e", 0.312, 0.5268, 0.5581], ["O", "4e", 0.3495, 0.1616, 0.1201]], "relaxed_in": "r²SCAN", "starting_structure": "a calculated one from the Materials Project"}, "values": {"electron_frohlich_coupling": 9.89, "electron_polaron_binding_meV": null, "electron_polaron_mass_m_e": null, "hole_frohlich_coupling": null, "hole_polaron_binding_meV": null, "hole_polaron_mass_m_e": null, "mean_longitudinal_polar_phonon_meV": 39}, "ground_state": {"method": "r²SCAN", "program": "dft", "energy_above_hull_meV_per_atom": 0, "magnetic_order": "none"}, "notes_on_the_results": {"notes": ["ε∞ is 3.73 and ε₀ is 11.6, and 1/ε∞ − 1/ε₀, as a mean over directions, is 0.181. The longitudinal polar modes that screen most lie between 12 and 120 meV. One mean stands for them only roughly.", "Electrons, at the zone-boundary point k = (0, 0.5, 0): the conductivity mass is 5.5, and α uses ⟨√m⟩² = 6.9, over 2 bands. Summed over the polar modes, α is 9.89, and with a mean phonon of 39 meV the length √(ħ/2mω) is 3.8 Å. The polaron is bound by 512 meV, and its mass is 1100. With the band's anisotropy, the coupling adds to the polaron's mass, to first order, as α = 14.53 would in a round band. The bands' mixing, which is left out, would make the polaron heavier. By direction and band, the masses run from about 2.1 to 38 or more, so one mass stands for them only roughly. The polaron's binding and mass count as no value, since so strongly coupled a carrier may well trap itself and hop, which a large polaron's model doesn't describe. Another valley at a point near k = (0.46, 0, −0.12), 0.08 eV further from the gap, is left out.", "Holes, at Γ: by our interpolation, one of their bands is flat, or curves the other way, in some direction, so no mass is given, and the model isn't applied.", "Each band within 0.12 eV of an edge is calculated out to 0.4 Å⁻¹ from it, and interpolated smoothly between the calculated directions. The conductivity mass is from the carriers' mean squared speed in those bands, by Boltzmann's weights. Their kT is set to two fifths of the phonons' energy, so that a parabolic band's current would be carried at that energy.", "For the coupling and the range of masses, a band is taken as a parabola in each direction, which understates α and the polaron's mass where it flattens further out. Where it doesn't reach the phonons' energy, the parabola is fitted where it comes nearest to that, and is rough. In the coupling, a split-off band counts by its Boltzmann factor at 300 K, or is left out if it's over 0.04 eV away and flat in some direction. A polaron's mass is the conductivity mass times the factor that Feynman's whole solution gives for the ellipsoid that best fits its band.", "The remaining notes are on the crystal's structure and ground state.", "Learned potentials relaxed some other structures of this formula and put them higher, and DFT didn't calculate them, so one may still be lower."]}, "run_times": {"this_property": ["r²SCAN DFPT Γ-point phonons, permittivity and Born charges with their ground state (44 atoms, 18 k-points, further k-points of its own for the field's response): 3.5 min on 16 vCPUs (AMD EPYC).", "r²SCAN single point with band energies, 8 runs (44 atoms, 18 k-points): from 13 s (bands at 15 k-points) to 51 s (bands at 105 k-points) on 16 vCPUs, summing to 3.5 min.", "r²SCAN single point with band energies (44 atoms, 18 k-points, bands at 169 k-points): 4.7 min on 16 vCPUs (Intel Xeon).", "Together these used 3.1 vCPU-hours."]}}